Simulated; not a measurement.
{"material": "amorphous SiO₂/largely crystalline HfO₂ with an oxide layer of 75% Dy and 25% Rb", "family": "dipole layers between amorphous silica and largely crystalline hafnia", "design": {"dopant": "Rb", "codopant": "Dy", "share": 75}, "added_cations_1e14_per_cm2": {"Dy": 5.44, "Rb": 1.81}, "method": "Learned potentials made this structure. NEP89 quenched the two films, and PET-MAD relaxed them, and then, with every mass set to 25 u, melted the middle of the stack at 5000 K, held it at 3200 K for 4.5 ps, cooled it to 1400 K in 9 ps and then to 100 K, and relaxed it. r²SCAN in our DFT code at 500 eV (PAW, Γ point, dipole correction) then relaxed it for up to 12 steps, towards 0.12 eV/Å. Atoms tagged 0 stayed where the potentials put them, and those tagged 2 moved as one body. The undoped stacks' and crystalline oxides' values were calculated beforehand in our DFT code, with the same PAW files. A threshold shift is the vacuum step of a blank, which is the same stack with a layer of HfO₂, less this stack's. The learned potential is poor for open 4f shells, so it melted Y in place of Dy, and only the DFT relaxation tells the two apart. There Dy is trivalent, with its 4f electrons held in the core, so their levels are left out of the gap.", "check_against_measurements": "This method missed its check: for six elements, differences between mean shifts were 0.32 V off, where 0.25 was allowed and predicting no change gives 0.44. That supports a large change's direction, and not its size. The other quantities are unchecked. Measured with Dy alone, in other stacks: about −0.25 V from a 1 nm cap, of which an unknown share reached the interface (Van Elshocht et al., Journal of Vacuum Science and Technology B 27, 209, 2009). No measured shift was compared for Rb.", "limits": "There is no silicon channel, gate metal or fixed charge, and the layer was put at the interface by hand. The potentials have no explicit long-range electrostatics. PET-MAD's energies favour large dipoles more than r²SCAN's do, so it probably exaggerates differences between layers. The slab's free faces can set its gap. The melt's height is fixed by an assumed volume for each oxide, which the added thickness mostly repeats.", "note": "This is one small glass. Its step scatters from glass to glass by 0.6 to 1.2 V, depending on the layer, so only the mean of many is a prediction. A state's shares are as our DFT code divides it among the atoms, and another division would give other shares.", "caution": "Some of these results are doubtful; see the notes after them.", "zero_of_the_shifts": "The blank only adds HfO₂ to HfO₂, which should shift nothing, yet its vacuum step lies 0.26 ± 0.05 V from that of the stack with no layer, for an unknown cause. So the zero of these shifts is unsure by about that much, and those from the blank were mostly more negative than the measured ones.", "threshold_shift_of_all_cells_V": {"mean": -0.789, "standard_error": 0.092, "cells": 127, "mean_from_the_stack_with_no_layer": -0.521}, "r2SCAN": {"vacuum_step_hafnia_less_silica_eV": -0.889, "slab_gap_eV": 4.016, "highest_filled_state_shares": {"Si": 0.02, "O": 0.95, "Hf": 0.0, "Rb": 0.0, "Dy": 0.02}, "lowest_empty_state_shares": {"Si": 0.07, "O": 0.55, "Hf": 0.1, "Rb": 0.12, "Dy": 0.16}, "threshold_shift_V": -0.507, "largest_force_left_eV_per_angstrom": 0.067, "dopants": {"Dy": {"effective_coordination_number": 4.71, "oxygen_bond_angstrom": 2.214, "share_of_its_oxygens_on_Si": 0.67, "share_of_its_oxygens_on_Hf": 0.44}, "Rb": {"effective_coordination_number": 3.82, "oxygen_bond_angstrom": 2.905, "share_of_its_oxygens_on_Si": 0.88, "share_of_its_oxygens_on_Hf": 0.12}}, "Si_O_Si_bridges": 40, "oxygens_on_one_Si": 16, "O_O_bonds": 0}, "structure_from_the_learned_potentials": {"cell_angstrom": [10.5, 10.5, 29.0], "elements": "Si O O Si O O O O O O O O O O Si O O O O Si O Si O Si O O O Si O O Si O Si Si O O O O O Si O O Si Si Si Si Si O O O O O O Si Si O O O Si Si Si Si O O O O O O Si Si O O O O Hf O O Hf Hf O O Hf O O O O O Hf Hf O O Hf Hf O O Hf O O O O O Hf O O O Hf Hf Hf O O Hf O O O Hf O O O O O O O O Hf O Hf Hf Hf Hf O O O O O O O O Hf Hf Hf Hf O O O Rb O Rb Dy O O O O Dy O Dy O O Dy O O Dy Dy", "tags": "100111110011010010000000101011011001100100010100000110010011110011111001221221222221111112221121211121212221121212221122112211212111221212221111111111111111111111", "positions_angstrom": [[5.441, 5.555, 9.747], [6.033, 1.217, 6.145], [3.886, 8.082, 8.461], [4.436, 1.485, 15.74], [3.94, 5.333, 10.351], [0.458, 9.645, 11.805], [8.202, 9.754, 10.098], [6.392, 4.284, 10.228], [4.447, 2.524, 7.872], [1.002, 2.716, 5.109], [4.667, 1.223, 11.501], [7.037, 1.821, 10.479], [8.086, 0.843, 7.831], [1.405, 8.06, 9.634], [3.244, 1.565, 8.402], [6.092, 9.52, 7.678], [0.556, 5.185, 12.122], [9.304, 9.105, 7.88], [6.905, 5.936, 5.874], [1.547, 9.244, 5.712], [5.449, 5.414, 8.124], [9.769, 4.477, 8.341], [0.288, 3.91, 7.241], [2.596, 6.413, 5.835], [1.922, 9.48, 13.92], [10.462, 9.365, 5.433], [6.843, 10.304, 12.217], [6.982, 0.121, 6.848], [4.944, 10.492, 16.321], [4.601, 9.184, 13.522], [2.14, 1.703, 5.723], [8.917, 6.614, 11.408], [3.276, 8.363, 13.792], [4.805, 9.402, 8.648], [7.857, 9.764, 5.779], [8.694, 3.342, 8.921], [2.602, 10.072, 10.49], [8.753, 5.523, 7.651], [1.642, 5.239, 5.237], [3.107, 0.999, 11.127], [5.622, 3.816, 5.973], [9.032, 7.354, 5.816], [8.516, 5.862, 6.087], [6.119, 0.551, 11.012], [4.952, 2.414, 6.321], [9.77, 1.104, 15.337], [9.152, 8.893, 6.245], [4.192, 6.049, 5.816], [2.104, 0.169, 5.171], [2.278, 7.878, 5.13], [9.487, 4.816, 5.226], [2.818, 2.023, 9.89], [0.082, 0.092, 9.386], [5.515, 5.344, 6.488], [2.284, 7.912, 8.213], [5.49, 9.812, 10.085], [2.138, 6.531, 7.39], [2.01, 1.713, 7.359], [8.991, 10.327, 8.861], [1.038, 9.635, 10.288], [9.702, 5.229, 11.238], [7.692, 3.315, 10.223], [3.814, 0.082, 8.239], [1.738, 9.137, 7.316], [10.449, 5.136, 9.678], [8.202, 0.966, 15.202], [6.071, 6.931, 10.276], [2.124, 1.208, 12.385], [1.109, 0.072, 13.031], [0.465, 4.179, 5.651], [3.65, 2.209, 5.374], [3.097, 7.833, 15.323], [7.278, 10.056, 23.825], [2.03, 3.045, 23.842], [7.661, 8.312, 19.69], [2.03, 10.05, 23.83], [4.473, 6.542, 23.891], [2.18, 8.397, 19.69], [5.902, 3.045, 22.351], [9.717, 3.049, 23.888], [7.277, 3.052, 23.818], [0.657, 10.05, 22.359], [9.719, 6.552, 23.882], [4.217, 2.822, 16.731], [8.726, 6.095, 15.747], [6.182, 10.004, 20.17], [0.809, 3.105, 20.28], [4.918, 3.184, 18.643], [7.661, 4.861, 19.786], [2.03, 6.552, 23.841], [4.473, 3.04, 23.886], [0.659, 3.051, 22.368], [2.099, 4.673, 19.676], [8.798, 1.356, 18.197], [10.042, 4.8, 22.073], [4.896, 10.032, 18.504], [2.066, 8.298, 21.879], [0.868, 10.018, 20.195], [7.524, 8.548, 14.632], [3.317, 2.875, 19.784], [7.314, 8.299, 21.874], [7.711, 7.673, 16.291], [10.041, 8.301, 22.067], [1.418, 6.543, 20.086], [2.069, 4.802, 21.886], [8.572, 8.3, 23.456], [3.322, 1.292, 23.464], [7.484, 1.281, 19.777], [1.194, 4.136, 17.967], [7.316, 4.808, 21.87], [2.264, 1.114, 19.796], [4.473, 10.042, 23.889], [8.842, 4.504, 18.053], [9.719, 10.05, 23.882], [8.569, 1.3, 23.453], [7.313, 1.301, 21.867], [0.835, 1.388, 18.357], [5.914, 1.376, 18.432], [10.041, 1.303, 22.069], [4.786, 1.293, 22.067], [6.057, 6.566, 20.035], [6.14, 3.098, 20.282], [4.791, 4.796, 22.076], [3.322, 8.292, 23.464], [3.77, 8.104, 18.364], [5.17, 6.581, 18.192], [8.569, 4.8, 23.456], [10.064, 10.092, 18.326], [5.903, 10.046, 22.356], [8.62, 6.59, 19.888], [8.71, 10.035, 19.94], [0.011, 0.876, 13.858], [2.066, 1.305, 21.879], [4.79, 8.294, 22.073], [8.642, 3.048, 20.142], [7.279, 6.551, 23.835], [6.315, 4.598, 18.193], [0.66, 6.551, 22.364], [5.908, 6.546, 22.361], [3.325, 4.793, 23.469], [9.991, 2.979, 18.638], [3.803, 5.139, 18.656], [6.17, 6.32, 16.437], [0.093, 10.49, 16.266], [4.808, 3.828, 12.734], [8.698, 3.914, 11.388], [0.676, 6.324, 14.691], [1.838, 2.434, 16.682], [2.888, 1.191, 15.27], [10.233, 2.582, 15.971], [5.454, 1.928, 14.598], [3.165, 0.65, 17.966], [6.414, 10.37, 14.347], [1.188, 8.825, 18.004], [2.36, 9.621, 16.275], [3.503, 9.997, 20.1], [2.815, 7.254, 12.696], [7.416, 8.189, 11.312], [6.314, 8.42, 18.045], [8.827, 8.571, 17.799], [2.123, 6.197, 11.038], [7.644, 4.457, 16.338]]}, "structure_after_r2SCAN": {"cell_angstrom": [10.5, 10.5, 29.0], "elements": "Si O O Si O O O O O O O O O O Si O O O O Si O Si O Si O O O Si O O Si O Si Si O O O O O Si O O Si Si Si Si Si O O O O O O Si Si O O O Si Si Si Si O O O O O O Si Si O O O O Hf O O Hf Hf O O Hf O O O O O Hf Hf O O Hf Hf O O Hf O O O O O Hf O O O Hf Hf Hf O O Hf O O O Hf O O O O O O O O Hf O Hf Hf Hf Hf O O O O O O O O Hf Hf Hf Hf O O O Rb O Rb Dy O O O O Dy O Dy O O Dy O O Dy Dy", "tags": "100111110011010010000000101011011001100100010100000110010011110011111001221221222221111112221121211121212221121212221122112211212111221212221111111111111111111111", "positions_angstrom": [[5.424, 5.486, 9.749], [6.033, 1.217, 6.145], [3.886, 8.082, 8.461], [4.292, 1.112, 15.76], [3.933, 5.233, 10.343], [0.435, 9.539, 11.788], [8.169, 9.708, 10.084], [6.375, 4.205, 10.195], [4.447, 2.524, 7.872], [1.002, 2.716, 5.109], [4.639, 1.141, 11.512], [7.032, 1.764, 10.52], [8.086, 0.843, 7.831], [1.381, 8.012, 9.616], [3.244, 1.565, 8.402], [6.092, 9.52, 7.678], [0.521, 5.072, 12.133], [9.304, 9.105, 7.88], [6.905, 5.936, 5.874], [1.547, 9.244, 5.712], [5.449, 5.414, 8.124], [9.769, 4.477, 8.341], [0.288, 3.91, 7.241], [2.596, 6.413, 5.835], [1.906, 9.254, 13.874], [10.462, 9.365, 5.433], [6.8, 10.21, 12.249], [6.982, 0.121, 6.848], [4.826, 10.134, 16.336], [4.576, 8.895, 13.526], [2.14, 1.703, 5.723], [8.892, 6.551, 11.414], [3.22, 8.114, 13.772], [4.805, 9.402, 8.648], [7.857, 9.764, 5.779], [8.697, 3.327, 8.917], [2.576, 10.015, 10.458], [8.753, 5.523, 7.651], [1.642, 5.239, 5.237], [3.078, 0.923, 11.132], [5.622, 3.816, 5.973], [9.032, 7.354, 5.816], [8.516, 5.862, 6.087], [6.107, 0.485, 11.041], [4.952, 2.414, 6.321], [9.681, 0.775, 15.375], [9.152, 8.893, 6.245], [4.192, 6.049, 5.816], [2.104, 0.169, 5.171], [2.278, 7.878, 5.13], [9.487, 4.816, 5.226], [2.805, 1.976, 9.907], [0.058, 0.071, 9.409], [5.515, 5.344, 6.488], [2.284, 7.912, 8.213], [5.484, 9.763, 10.09], [2.138, 6.531, 7.39], [2.01, 1.713, 7.359], [8.974, 10.312, 8.871], [1.012, 9.577, 10.279], [9.675, 5.166, 11.254], [7.685, 3.256, 10.214], [3.814, 0.082, 8.239], [1.738, 9.137, 7.316], [10.434, 5.117, 9.688], [8.114, 0.741, 15.149], [6.059, 6.852, 10.293], [2.096, 1.067, 12.405], [1.105, -0.1, 13.051], [0.465, 4.179, 5.651], [3.65, 2.209, 5.374], [2.98, 7.536, 15.279], [7.093, 9.59, 23.863], [1.845, 2.579, 23.88], [7.481, 7.851, 19.737], [1.846, 9.584, 23.868], [4.289, 6.076, 23.929], [1.996, 7.934, 19.698], [5.718, 2.579, 22.389], [9.533, 2.583, 23.926], [7.093, 2.586, 23.856], [0.473, 9.584, 22.396], [9.534, 6.086, 23.92], [4.079, 2.404, 16.804], [8.537, 5.687, 15.727], [6.0, 9.525, 20.202], [0.614, 2.658, 20.312], [4.754, 2.758, 18.707], [7.486, 4.4, 19.822], [1.845, 6.086, 23.879], [4.289, 2.574, 23.924], [0.475, 2.586, 22.405], [1.911, 4.223, 19.728], [8.617, 0.882, 18.224], [9.858, 4.334, 22.111], [4.723, 9.576, 18.528], [1.881, 7.832, 21.916], [0.686, 9.545, 20.223], [7.404, 8.246, 14.721], [3.11, 2.402, 19.771], [7.13, 7.834, 21.911], [7.536, 7.264, 16.32], [9.856, 7.835, 22.105], [1.233, 6.093, 20.131], [1.884, 4.336, 21.923], [8.388, 7.834, 23.493], [3.137, 0.827, 23.502], [7.318, 0.814, 19.814], [1.006, 3.738, 18.027], [7.131, 4.342, 21.907], [2.082, 0.637, 19.843], [4.288, 9.576, 23.927], [8.636, 4.043, 18.061], [9.534, 9.584, 23.919], [8.384, 0.834, 23.49], [7.128, 0.835, 21.905], [0.663, 0.934, 18.408], [5.725, 0.923, 18.514], [9.857, 0.837, 22.106], [4.602, 0.827, 22.105], [5.885, 6.119, 20.075], [5.964, 2.661, 20.326], [4.607, 4.33, 22.114], [3.137, 7.826, 23.502], [3.601, 7.634, 18.414], [5.003, 6.128, 18.233], [8.385, 4.334, 23.494], [9.885, 9.636, 18.357], [5.719, 9.58, 22.394], [8.444, 6.128, 19.925], [8.538, 9.574, 19.982], [-0.006, 0.639, 13.921], [1.881, 0.839, 21.917], [4.605, 7.828, 22.111], [8.465, 2.583, 20.157], [7.095, 6.085, 23.872], [6.137, 4.171, 18.226], [0.476, 6.085, 22.402], [5.724, 6.08, 22.399], [3.14, 4.327, 23.507], [9.806, 2.528, 18.638], [3.636, 4.695, 18.739], [6.001, 5.885, 16.46], [-0.104, 10.061, 16.27], [4.909, 3.712, 12.77], [8.67, 3.855, 11.394], [0.642, 5.801, 14.857], [1.754, 2.026, 16.831], [2.738, 0.836, 15.316], [10.154, 2.185, 16.12], [5.306, 1.617, 14.638], [2.973, 0.179, 17.983], [6.335, 10.092, 14.38], [1.026, 8.391, 18.004], [2.16, 9.258, 16.273], [3.328, 9.542, 20.126], [2.778, 7.039, 12.645], [7.396, 8.121, 11.306], [6.144, 7.966, 18.07], [8.658, 8.111, 17.842], [2.068, 6.066, 10.976], [7.432, 4.056, 16.343]]}, "notes_on_the_results": {"known_limit": "Where our DFT code holds a lanthanide's 4f shell in the core, it uses pslibrary's PAW files with an added f projector. That projector was set by agreement with VASP, so a repeat in VASP isn't wholly independent. "}, "run_times": ["melt and quench of 2 cells with the learned potential PET-MAD, 64 runs (162 atoms): 2,013 to 7,165 s each on 4 vCPUs (AMD EPYC, Intel Xeon).", "r²SCAN relaxation in our DFT code, 127 runs (162 atoms): 134 to 1,082 s each on 16 vCPUs (AMD EPYC, Intel Xeon).", "HSE06 single point in our DFT code, 4 runs (162 atoms): 441 to 840 s each on 16 vCPUs (AMD EPYC, Intel Xeon)."]}